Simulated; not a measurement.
{"formula": "GeP", "space_group": "I4mm", "property": "relaxed structure and formation energy", "method": {"name": "r²SCAN", "program": "dft", "known_error": "On compounds other than oxides and halides in our tests, it missed measured formation enthalpies by 0.06 eV per atom and volumes by 1.6% on average. Its competing phases and elements may have used any of our builds. Put on one zero, their energies agreed within 0.13 meV per atom in nine of ten, but about one magnetic run in fifty ended in another state."}, "notes": ["A learned potential took the relaxation's first steps, and DFT finished it. No distortion of lower symmetry was looked for, except any that an order of spins or orbitals brings, so the crystal may be unstable against one.", "The hull is built from a list of measured and predicted phases of these elements, in the same method. Most of those were relaxed by a learned potential and then loosely by DFT, which in a few left the potential's cell as it was.", "The states at the Fermi level are averaged over about 0.1 eV.", "The formation energy is relative to diamond Ge and black P (measured enthalpies usually start from red P or else from white P, which lies higher).", "A real form can lie above another if it is made at high pressure or temperature. DFT can also misrank two forms, as r²SCAN puts rutile above anatase, and hcp Co above bcc."], "values": {"formation_energy_eV_per_atom": 0.078, "energy_above_hull_meV_per_atom": 102, "cohesive_energy_eV_per_atom": 3.55, "band_gap_eV": 0.0, "states_at_fermi_level_per_eV_per_atom": 0.2, "unenhanced_sommerfeld_coefficient_mJ_per_K2_per_mol_of_atoms": 0.47, "density_g_per_cm3": 4.81, "volume_Å3_per_atom": 17.88, "magnetic_order": "none", "dimensions_of_bonding": 3, "is_polar": true, "nearest_neighbours_Å": {"Ge–P": 2.38}, "neighbours": {"Ge": "5 P (1 at 2.38 and 4 at 2.55 Å) [GeP₅ square pyramid]", "P": "5 Ge (1 at 2.38 and 4 at 2.55 Å)"}, "shortest_distances_of_other_pairs_Å": {"Ge–Ge": 3.54}, "lowest_mixture_of_other_formulas": [{"formula": "GeP2", "space_group": "Pbam", "share_of_atoms": 0.75, "formation_energy_eV_per_atom": -0.015, "structure_is_by_analogy": true}, {"formula": "Ge", "share_of_atoms": 0.25}], "energy_above_that_mixture_meV_per_atom": 89}, "measured": ["Measured on GeP (C2/m): band gap 0.9 eV.", "Measured: density 4.9 g/cm³ (tetragonal high-pressure phase (distorted NaCl), quenched, X-ray density).", "Measured on GeP (C2/m): formation enthalpy -21 kJ/mol (298.15 K).", "Measured on GeP (C2/m): formation enthalpy -21 kJ/mol, or -0.109 eV/atom (298.15 K).", "Measured on GeP (C2/m): volume 20.75 Å³/atom (90 K, diffraction)."], "structure": {"cell": {"a": 3.538, "c": 5.714}, "sites": [["Ge", "2a", 0, 0, 0], ["P", "2a", 0, 0, 0.4169]], "relaxed_in": "r²SCAN", "before_relaxation": {"source": "a calculated one from the Materials Project", "space_group": "I4mm", "cell": {"a": 3.534, "c": 5.718}, "sites": [["Ge", "2a", 0, 0, 0], ["P", "2a", 0, 0, 0.4165]]}}, "notes_on_the_results": {"notes": ["Through its 5 P, Ge shares edges with 4 Ge, and corners with 12 Ge (Ge–P–Ge 101 to 159°).", "The crystal lies 102 meV per atom above another structure of this formula, a measured one (COD 1562070) in space group C2/m, whose strongest bonds, judged by their lengths, form layers. That structure has a formation energy of −0.024 eV per atom and 22.6 Å³ per atom, and is listed with 12 atoms in its primitive cell. On its own mesh of k-points, that structure's gap is 1.1 eV in r²SCAN.", "The relaxed crystal is itself among the listed phases, one from the Materials Project, and the Materials Project or the COD lists a sample in its space group.", "No moments survive from a start with parallel spins."]}, "run_times": {"relaxation_and_ground_state": ["r²SCAN single point, 3 runs (2 atoms): from 5 s (245 k-points, spin-polarised) to 7 s (12×12×12 k-mesh, spin-polarised, light settings) on 4 vCPUs (AMD EPYC), summing to 17 s.", "r²SCAN relaxation, 2 runs (2 atoms, 5 steps): 8 s (2,400 k-points) and 21 s (19×19×19 k-mesh) on 4 vCPUs (AMD EPYC).", "r²SCAN single point with band energies (2 atoms, 11×11×11 k-mesh, bands at 569 k-points): 9 s on 4 vCPUs (AMD EPYC).", "Together these used 3.7 vCPU-minutes."]}}